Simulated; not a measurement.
{"material": "Pnma Ir₂Si(001) on Fm-3m ScSb(100)", "family": "joints between two conductors", "design": {"substrate": "ScSb", "film": "Ir2Si", "fit": 1}, "method": "One abrupt interface between two stoichiometric slabs in vacuum, at 0 K, with the film strained to the substrate. Indices are on the axes of each space group's standard setting. Each crystal was relaxed beforehand in r²SCAN+rVV10 in VASP. The learned potential PET-MAD ranked its faces and endings, and with D3 chose the arrangement, and but for magnetic metals and some other magnets set the film's thinning and inner displacements and each slab's far face, which DFT holds as they are. r²SCAN+rVV10 in our DFT code (PAW, 480 eV, dipole correction) relaxed up to 6 Å on each side of the interface, and the same atoms of each slab alone, for up to three pairs of endings. The values are those of the pair with the highest work of separation less the cost of its two cuts, which is the potential's less what the bare slabs gain in DFT.", "check_against_measurements": {"summary": "The works were compared with published values for 30 pairs. The 6 pairs of solid elements, whose values rest on estimated surface energies, were 0.27 J/m² off (root mean square), but the 24 of a metal on a carbide, nitride or boride, mostly measured as liquid drops and then raised by 28% (the median by which the solid metals' calculated surface energies exceed their liquids' measured surface tensions), were 1.3 J/m² too high on average, and their differences hardly beat predicting none (1.15 against 1.26 J/m²). The work functions of 41 faces, nearly all of elements, were 0.31 eV off, and 0.11 eV too low on average. Works between other compounds, and the distance, are unchecked. About a fifth of the library was added after this comparison: most of its magnets, ordered alloys and semimetals, every crystal of over 24 atoms, and those with Pr, Nd or a noble gas.", "properties": {"work of separation": {"bar": "missed, with an error in a change of 1.18 J/m², against a bar of 0.45 and 1.44 for predicting no change", "least_change_taken_as_resolved": "1.45 J/m²"}, "contact potential": {"bar": "missed, with an error in a change of 0.41 eV, against a bar of 0.30 and 0.82 for predicting no change", "least_change_taken_as_resolved": "0.45 eV"}}}, "warnings": ["Nothing tests how far the two crystals would react in time, or whether this interface could be grown. Other faces, endings or oxygen contents can give very different values."], "substrate": {"formula": "ScSb", "space_group": "Fm-3m", "lattice_lengths_A": [5.872, 5.872, 5.872], "face": "(100)", "cells_in_the_ending": 1, "outer_planes_before_relaxing": "ScSb, ScSb at 2.9 Å", "on_the_relaxed_bare_face": "each element's outermost atom lies at a depth of 0.0 Å for Sb and 0.3 Å for Sc", "bare_work_function_eV": 4.3}, "film": {"formula": "Ir2Si", "space_group": "Pnma", "lattice_lengths_A": [5.265, 3.976, 7.646], "face": "(001)", "cells_in_the_ending": 1, "outer_planes_before_relaxing": "IrSi, Ir at 1.0 Å, Ir at 1.7 Å, IrSi at 2.6 Å", "on_the_relaxed_bare_face": "each element's outermost atom lies at a depth of 0.0 Å for Ir and 0.1 Å for Si", "note": "The lattice lengths are the unstrained crystal's, and the bare levels the strained film's.", "bare_work_function_eV": 5.28}, "fit": "4 cells of Ir₂Si(001) on 5 of ScSb(100), with [010] along [011], in 86.2 Å² and 136 atoms; the film is strained by +4.4% and −1.4% in the plane and −1.3% along its normal", "values": {"work_of_separation_J_per_m2": 2.33, "shortest_distance_across_A": 2.58, "contact_potential_eV": 0.98}, "standard_errors": {}, "definitions": {"work_of_separation_J_per_m2": "The energy to part the interface into two relaxed slabs, with the film still strained.", "shortest_distance_across_A": "The shortest distance between an atom of the substrate and one of the film.", "contact_potential_eV": "The film's work function less the substrate's, on the bare faces that join."}, "search": ["the learned potential PET-MAD, with D3's dispersion, relaxed 32 placings, and has a work of separation of 2.47 J/m² for this one", "ScSb ends, before relaxing and in one cell of its face, in ScSb, ScSb at 2.9 Å", "Ir₂Si ends, before relaxing and in one cell of its face, in IrSi, Ir at 1.0 Å, Ir at 1.7 Å, IrSi at 2.6 Å"], "other_endings": [], "bonding": "shortest distance across 2.58 Å (Ir–Sb, the film's atom first); contacts within 1.17 times their covalent radii and 0.7 Å of both atoms' shortest: Ir–Sb 5.8 per nm² at 2.58–2.88 Å, Si–Sb 4.6 per nm² at 2.60–2.91 Å, Ir–Sc 17.4 per nm² at 2.70–3.35 Å, Si–Sc 7.0 per nm² at 2.87–3.17 Å", "structure": {"cell_A": [[4.152, 0.0, 0.0], [0.0, 20.76, 0.0], [0.0, 0.0, 38.4]], "symbols": "Sc Sb Sc Sb Sc Sb Sc Sb Sc Sb Sc Sb Sc Sb Sc Sb Sc Sb Sc Sb Sc Sb Sc Sb Sc Sb Sc Sb Sc Sb Sc Sb Sc Sb Sc Sb Sc Sb Sc Sb Ir Si Ir Ir Si Ir Ir Si Ir Ir Si Ir Ir Si Ir Ir Si Ir Ir Si Ir Ir Si Ir Ir Si Ir Ir Si Ir Ir Si Ir Ir Si Ir Ir Si Ir Ir Si Ir Ir Si Ir Ir Si Ir Ir Si Ir Ir Si Ir Ir Si Ir Ir Si Ir Ir Si Ir Ir Si Ir Ir Si Ir Ir Si Ir Ir Si Ir Ir Si Ir Ir Si Ir Ir Si Ir Ir Si Ir Ir Si Ir Ir Si Ir Ir Si Ir", "substrate_atoms": 40, "positions_from_the_learned_potential_A": [[2.07, 2.08, 7.11], [4.15, 0.01, 6.81], [0.0, 0.0, 9.85], [2.08, 2.08, 9.94], [2.08, 2.06, 12.78], [4.15, 20.75, 12.85], [4.03, 20.73, 15.91], [1.94, 2.0, 15.66], [2.07, 6.24, 7.11], [4.15, 4.16, 6.81], [0.0, 4.15, 9.85], [2.08, 6.23, 9.94], [2.09, 6.21, 12.8], [0.0, 4.13, 12.96], [4.03, 4.18, 16.24], [1.94, 6.33, 15.7], [2.07, 10.39, 7.11], [4.15, 8.31, 6.81], [0.0, 8.31, 9.85], [2.08, 10.38, 9.94], [2.1, 10.41, 12.69], [0.01, 8.29, 12.85], [4.02, 8.45, 16.07], [1.93, 10.33, 15.41], [2.07, 14.54, 7.11], [4.15, 12.46, 6.81], [0.0, 12.46, 9.85], [2.08, 14.54, 9.94], [2.09, 14.57, 12.84], [0.01, 12.49, 12.91], [4.02, 12.14, 16.4], [1.95, 14.34, 15.78], [2.07, 18.69, 7.11], [4.15, 16.61, 6.81], [0.0, 16.61, 9.85], [2.08, 18.69, 9.94], [2.08, 18.68, 12.8], [0.0, 16.62, 13.03], [4.04, 16.66, 16.54], [1.95, 18.76, 15.7], [4.05, 12.31, 31.59], [4.05, 9.89, 31.51], [1.97, 13.83, 30.93], [1.97, 11.16, 30.2], [4.04, 12.33, 29.3], [4.05, 9.56, 29.11], [1.97, 13.08, 28.07], [1.97, 10.3, 27.91], [4.04, 11.44, 27.08], [4.04, 8.83, 26.38], [1.97, 12.89, 25.61], [1.97, 10.5, 25.45], [4.04, 12.12, 24.29], [4.04, 9.73, 24.13], [1.97, 13.79, 23.36], [1.97, 11.19, 22.62], [4.04, 12.33, 21.81], [4.04, 9.55, 21.68], [1.97, 13.09, 20.59], [1.97, 10.27, 20.39], [4.05, 11.42, 19.51], [4.05, 8.74, 18.74], [1.96, 12.84, 18.23], [1.98, 10.49, 17.98], [4.05, 7.12, 31.59], [4.05, 4.7, 31.51], [1.97, 8.64, 30.93], [1.97, 5.97, 30.2], [4.04, 7.14, 29.3], [4.05, 4.37, 29.11], [1.97, 7.89, 28.07], [1.97, 5.11, 27.91], [4.04, 6.25, 27.08], [4.04, 3.64, 26.38], [1.97, 7.7, 25.61], [1.97, 5.31, 25.45], [4.04, 6.93, 24.29], [4.04, 4.54, 24.13], [1.97, 8.6, 23.36], [1.97, 5.99, 22.65], [4.04, 7.15, 21.83], [4.04, 4.32, 21.7], [1.96, 7.89, 20.6], [1.96, 5.1, 20.46], [4.04, 6.24, 19.56], [4.05, 3.6, 18.85], [1.97, 7.6, 18.21], [1.97, 5.17, 18.08], [4.05, 1.93, 31.59], [4.05, 20.27, 31.51], [1.97, 3.45, 30.93], [1.97, 0.78, 30.2], [4.04, 1.95, 29.3], [4.05, 19.94, 29.11], [1.97, 2.7, 28.07], [1.97, 20.68, 27.91], [4.04, 1.06, 27.08], [4.04, 19.21, 26.38], [1.97, 2.51, 25.61], [1.97, 0.12, 25.45], [4.04, 1.74, 24.29], [4.04, 20.11, 24.13], [1.97, 3.41, 23.36], [1.96, 0.81, 22.6], [4.04, 1.9, 21.8], [4.04, 19.94, 21.66], [1.96, 2.68, 20.59], [1.96, 20.66, 20.24], [4.04, 1.04, 19.45], [4.04, 19.16, 18.74], [1.98, 2.48, 18.2], [1.96, 0.06, 17.73], [4.05, 17.5, 31.59], [4.05, 15.08, 31.51], [1.97, 19.02, 30.93], [1.97, 16.35, 30.2], [4.04, 17.52, 29.3], [4.05, 14.75, 29.11], [1.97, 18.27, 28.07], [1.97, 15.49, 27.91], [4.04, 16.63, 27.08], [4.04, 14.02, 26.38], [1.97, 18.08, 25.61], [1.97, 15.69, 25.45], [4.04, 17.31, 24.29], [4.04, 14.92, 24.13], [1.97, 18.98, 23.36], [1.97, 16.38, 22.65], [4.04, 17.55, 21.84], [4.04, 14.73, 21.69], [1.96, 18.28, 20.6], [1.96, 15.48, 20.46], [4.04, 16.62, 19.55], [4.04, 13.96, 18.76], [1.97, 18.02, 18.23], [1.96, 15.64, 18.06]], "relaxed_positions_A": [[2.07, 2.08, 7.11], [4.15, 0.01, 6.81], [0.0, 0.0, 9.85], [2.08, 2.08, 9.94], [2.05, 2.08, 12.8], [4.13, 20.76, 12.83], [4.06, 20.75, 15.89], [1.98, 2.02, 15.7], [2.07, 6.24, 7.11], [4.15, 4.16, 6.81], [0.0, 4.15, 9.85], [2.08, 6.23, 9.94], [2.06, 6.22, 12.82], [-0.02, 4.15, 12.94], [4.06, 4.19, 16.24], [1.99, 6.35, 15.72], [2.07, 10.39, 7.11], [4.15, 8.31, 6.81], [0.0, 8.31, 9.85], [2.08, 10.38, 9.94], [2.06, 10.4, 12.7], [-0.02, 8.3, 12.83], [4.07, 8.47, 16.05], [1.99, 10.39, 15.44], [2.07, 14.54, 7.11], [4.15, 12.46, 6.81], [0.0, 12.46, 9.85], [2.08, 14.54, 9.94], [2.06, 14.56, 12.83], [-0.02, 12.49, 12.87], [4.06, 12.21, 16.38], [1.99, 14.39, 15.8], [2.07, 18.69, 7.11], [4.15, 16.61, 6.81], [0.0, 16.61, 9.85], [2.08, 18.69, 9.94], [2.06, 18.69, 12.81], [-0.02, 16.62, 12.99], [4.06, 16.68, 16.49], [1.98, 18.77, 15.74], [4.06, 12.3, 31.64], [4.06, 9.88, 31.56], [1.98, 13.82, 30.98], [1.98, 11.15, 30.25], [4.05, 12.32, 29.35], [4.06, 9.55, 29.17], [1.98, 13.07, 28.12], [1.98, 10.29, 27.96], [4.05, 11.43, 27.13], [4.05, 8.82, 26.43], [1.98, 12.88, 25.66], [1.98, 10.49, 25.5], [4.05, 12.11, 24.34], [4.05, 9.72, 24.18], [1.98, 13.78, 23.41], [1.98, 11.18, 22.67], [4.05, 12.31, 21.87], [4.05, 9.54, 21.73], [1.97, 13.07, 20.64], [1.98, 10.25, 20.42], [4.05, 11.39, 19.58], [4.06, 8.73, 18.74], [1.98, 12.84, 18.27], [1.98, 10.53, 18.02], [4.06, 7.11, 31.64], [4.06, 4.69, 31.56], [1.98, 8.63, 30.98], [1.98, 5.96, 30.25], [4.05, 7.13, 29.35], [4.06, 4.36, 29.17], [1.98, 7.88, 28.12], [1.98, 5.1, 27.96], [4.05, 6.24, 27.13], [4.05, 3.63, 26.43], [1.98, 7.69, 25.66], [1.98, 5.3, 25.5], [4.05, 6.92, 24.34], [4.05, 4.53, 24.18], [1.98, 8.59, 23.41], [1.98, 5.98, 22.69], [4.05, 7.14, 21.87], [4.05, 4.32, 21.74], [1.98, 7.89, 20.65], [1.98, 5.06, 20.47], [4.05, 6.22, 19.62], [4.06, 3.57, 18.87], [1.98, 7.58, 18.27], [1.98, 5.19, 18.11], [4.06, 1.92, 31.64], [4.06, 20.26, 31.56], [1.98, 3.44, 30.98], [1.98, 0.77, 30.25], [4.05, 1.94, 29.35], [4.06, 19.93, 29.17], [1.98, 2.69, 28.12], [1.98, 20.67, 27.96], [4.05, 1.05, 27.13], [4.05, 19.2, 26.43], [1.98, 2.5, 25.66], [1.98, 0.11, 25.5], [4.05, 1.73, 24.34], [4.05, 20.1, 24.18], [1.98, 3.4, 23.41], [1.98, 0.78, 22.66], [4.05, 1.9, 21.86], [4.05, 19.93, 21.72], [1.98, 2.66, 20.66], [1.98, 20.66, 20.29], [4.06, 1.0, 19.51], [4.06, 19.15, 18.76], [1.98, 2.48, 18.26], [1.98, 0.06, 17.77], [4.06, 17.49, 31.64], [4.06, 15.07, 31.56], [1.98, 19.01, 30.98], [1.98, 16.34, 30.25], [4.05, 17.51, 29.35], [4.06, 14.74, 29.17], [1.98, 18.26, 28.12], [1.98, 15.48, 27.96], [4.05, 16.62, 27.13], [4.05, 14.01, 26.43], [1.98, 18.07, 25.66], [1.98, 15.68, 25.5], [4.05, 17.3, 24.34], [4.05, 14.91, 24.18], [1.98, 18.97, 23.41], [1.98, 16.37, 22.68], [4.05, 17.54, 21.89], [4.05, 14.72, 21.74], [1.98, 18.3, 20.64], [1.98, 15.45, 20.48], [4.05, 16.6, 19.62], [4.06, 13.94, 18.8], [1.98, 17.97, 18.29], [1.98, 15.63, 18.1]], "largest_force_eV_per_A": 0.034}, "run_times": ["structure search with the learned potential PET-MAD and D3 (136 atoms): 180 s on 16 vCPUs (AMD EPYC).", "r²SCAN+rVV10 relaxation of a slab in our DFT code, 3 runs (40 to 136 atoms): 36 to 487 s each on 16 vCPUs (AMD EPYC).", "r²SCAN+rVV10 single point of a slab in our DFT code, 3 runs (40 to 136 atoms): 39 to 353 s each on 16 vCPUs (AMD EPYC)."]}